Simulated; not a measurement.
{"formula": "Ti5Ni4Ru", "space_group": "P4/mmm", "property": "Bader charges", "method": {"name": "r²SCAN, with Bader's analysis of the density", "program": "our DFT code", "known_error": "In our tests on over 100 crystals, our DFT code's and VASP's mean charges of an element differed by 0.01 e in the median, and by about 0.3 e at most, in perchlorates, where our DFT code's match a calculation with all the electrons."}, "notes": ["Sites are numbered by element in the order of the structure's list, and are given only where an element's atoms differ by 0.05 e or more.", "A Bader charge is not an oxidation state: in a salt it's usually smaller, and in an alloy it also counts how the atoms share the space.", "Our own script averages the atoms' charges, and gives any maximum of the density on a bond between two like atoms of a non-metal or metalloid to those atoms.", "Electrons between the atoms, as in an electride, count as an atom's unless the density has a maximum there."], "values": {"mean_charges_e": {"Ti": 1.35, "Ni": -1.31, "Ru": -1.51}, "charges_of_unlike_sites_e": {"Ti1": 1.32, "Ti2": 1.34, "Ti3": 1.38}, "mean_basin_volumes_Å3": {"Ti": 9.9, "Ni": 16.6, "Ru": 19.6}}, "structure": {"cell": {"a": 3.029, "c": 14.794}, "sites": [["Ti", "1a", 0, 0, 0], ["Ti", "2g", 0, 0, 0.1979], ["Ti", "2g", 0, 0, 0.3967], ["Ni", "2h", 0.5, 0.5, 0.1019], ["Ni", "2h", 0.5, 0.5, 0.2983], ["Ru", "1d", 0.5, 0.5, 0.5]], "relaxed_in": "r²SCAN", "starting_structure": "a calculated one from the Alexandria database"}, "ground_state": {"method": "r²SCAN", "program": "our DFT code", "energy_above_hull_meV_per_atom": 64, "magnetic_order": "none"}, "run_times": {"this_property": ["Our DFT code, r²SCAN single point with Bader charges (10 atoms, 676 k-points): 36 s on 4 vCPUs (AMD EPYC)."]}}